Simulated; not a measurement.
{"material": "amorphous SiO₂/largely crystalline HfO₂ with an oxide layer of 75% Ge and 25% Zr", "family": "dipole layers between amorphous silica and largely crystalline hafnia", "design": {"dopant": "Zr", "codopant": "Ge", "share": 75}, "added_cations_1e14_per_cm2": {"Ge": 5.44, "Zr": 1.81}, "method": "Learned potentials made this structure. NEP89 quenched the two films, and PET-MAD relaxed them, and then, with every mass set to 25 u, melted the middle of the stack at 5000 K, held it at 3200 K for 4.5 ps, cooled it to 1400 K in 9 ps and then to 100 K, and relaxed it. r²SCAN at 500 eV (PAW, Γ point, dipole correction) then relaxed it for up to 12 steps, towards 0.12 eV/Å. Atoms tagged 0 stayed where the potentials put them, and those tagged 2 moved as one body. The undoped stacks' and crystalline oxides' values were calculated beforehand in the DFT code, with the same PAW files. A threshold shift is the vacuum step of a blank, which is the same stack with a layer of HfO₂, less this stack's.", "check_against_measurements": "This method missed its check: for six elements, differences between mean shifts were 0.32 V off, where 0.25 was allowed and predicting no change gives 0.44. That supports a large change's direction, and not its size. The other quantities are unchecked. No measured shift was compared for Ge. No measured shift was compared for Zr.", "limits": "There is no silicon channel, gate metal or fixed charge, and the layer was put at the interface by hand. The potentials have no explicit long-range electrostatics. PET-MAD's energies favour large dipoles more than r²SCAN's do, so it probably exaggerates differences between layers. The slab's free faces can set its gap. The melt's height is fixed by an assumed volume for each oxide, which the added thickness mostly repeats.", "note": "This is one small glass. Its step scatters from glass to glass by 0.6 to 1.2 V, depending on the layer, so only the mean of many is a prediction. A state's shares are as the DFT code divides it among the atoms, and another division would give other shares.", "zero_of_the_shifts": "The blank only adds HfO₂ to HfO₂, which should shift nothing, yet its vacuum step lies 0.26 ± 0.05 V from that of the stack with no layer, for an unknown cause. So the zero of these shifts is unsure by about that much, and those from the blank were mostly more negative than the measured ones. This layer's mean shift is negative from the blank and positive from the stack with no layer, so the calculation doesn't show which way it moves a threshold.", "threshold_shift_of_all_cells_V": {"mean": -0.076, "standard_error": 0.07, "cells": 124, "mean_from_the_stack_with_no_layer": 0.179}, "r2SCAN": {"vacuum_step_hafnia_less_silica_eV": -1.791, "slab_gap_eV": 4.441, "highest_filled_state_shares": {"O": 0.95, "Si": 0.0, "Hf": 0.05, "Ge": 0.0, "Zr": 0.0}, "lowest_empty_state_shares": {"O": 0.48, "Si": 0.01, "Hf": 0.44, "Ge": 0.04, "Zr": 0.04}, "threshold_shift_V": 0.183, "largest_force_left_eV_per_angstrom": 0.113, "dopants": {"Ge": {"effective_coordination_number": 4.12, "oxygen_bond_angstrom": 1.766, "share_of_its_oxygens_on_Si": 0.32, "share_of_its_oxygens_on_Hf": 0.59}, "Zr": {"effective_coordination_number": 4.8, "oxygen_bond_angstrom": 2.039, "share_of_its_oxygens_on_Si": 0.27, "share_of_its_oxygens_on_Hf": 0.73}}, "Si_O_Si_bridges": 42, "oxygens_on_one_Si": 12, "O_O_bonds": 0}, "structure_from_the_learned_potentials": {"cell_angstrom": [10.5, 10.5, 29.0], "elements": "O O O Si O Si O Si O O O Si Si O Si O Si O O Si O O O Si Si O O O Si Si O Si O Si O Si O Si O Si O O Si O Si O O O O Si O O O O O O O O O O Si O Si O Si O O O O O Si O Hf Hf O Hf O O O O O O Hf O Hf Hf O Hf O Hf O O O O O Hf Hf Hf O O Hf O Hf O O O O Hf Hf O O O Hf O O O Hf O O Hf O O O Hf O O O O O O Hf O Hf O O O Hf O O Hf O O Hf O O O O Ge Ge O O Ge O Zr Ge O Ge O Ge O O O O Zr O O O O", "tags": "111010011010001111101001000000111001010101100100101101010011110010001110222112122122121111221112111212121121212122121122212221212111212212121221111111111111111111111111", "positions_angstrom": [[5.58, 5.886, 9.675], [3.443, 4.263, 11.684], [4.683, 0.107, 9.72], [3.048, 6.274, 8.414], [6.38, 8.356, 10.009], [3.704, 4.766, 5.949], [3.866, 1.414, 7.46], [3.49, 0.222, 10.777], [9.797, 6.709, 13.799], [5.513, 8.206, 5.335], [7.049, 4.306, 14.147], [8.765, 9.824, 6.267], [5.03, 0.634, 8.276], [2.208, 0.648, 5.511], [2.542, 5.573, 11.471], [6.253, 8.524, 12.754], [5.659, 7.317, 8.972], [8.556, 8.639, 11.576], [8.484, 1.612, 9.832], [8.962, 6.721, 6.458], [5.128, 3.343, 9.876], [8.94, 5.704, 7.738], [10.147, 10.12, 5.423], [6.214, 4.531, 10.189], [7.987, 1.631, 8.254], [7.657, 6.452, 5.488], [0.04, 3.918, 8.895], [5.44, 9.821, 7.385], [5.764, 9.775, 5.778], [8.961, 4.293, 8.535], [3.683, 9.754, 12.012], [6.996, 9.011, 11.4], [0.507, 1.417, 8.92], [3.611, 1.467, 5.859], [2.461, 5.691, 5.346], [6.966, 5.169, 15.526], [8.666, 0.412, 7.457], [8.141, 1.313, 11.397], [1.766, 6.825, 7.593], [0.875, 10.356, 9.02], [6.324, 6.992, 7.532], [7.735, 4.36, 9.63], [3.675, 3.12, 10.577], [6.371, 1.542, 8.327], [6.106, 6.777, 5.926], [7.023, 0.14, 11.387], [8.414, 3.063, 7.605], [5.112, 5.533, 5.523], [2.169, 10.285, 9.97], [1.471, 6.856, 5.984], [6.394, 1.843, 17.942], [10.233, 9.443, 9.711], [4.819, 0.511, 5.183], [6.212, 4.735, 11.785], [8.879, 8.308, 6.863], [3.542, 1.719, 11.362], [3.632, 4.993, 7.57], [3.628, 3.132, 5.537], [3.166, 6.827, 12.258], [0.624, 2.76, 11.275], [10.072, 8.55, 11.043], [6.002, 4.333, 16.534], [1.202, 9.896, 5.929], [1.726, 8.403, 5.45], [7.456, 4.146, 12.603], [1.096, 9.805, 7.534], [4.09, 7.516, 8.613], [7.354, 10.024, 5.45], [7.53, 2.597, 12.152], [2.473, 3.096, 9.476], [0.893, 2.787, 9.677], [10.402, 6.494, 5.717], [4.102, 9.349, 23.383], [9.359, 9.344, 23.395], [5.249, 0.596, 23.817], [9.422, 0.186, 16.35], [9.659, 5.444, 18.826], [0.323, 2.344, 21.999], [4.382, 8.642, 17.005], [5.575, 5.848, 21.998], [5.245, 4.099, 23.812], [4.156, 7.68, 19.605], [4.098, 5.846, 23.383], [8.105, 2.344, 21.812], [2.587, 9.372, 16.193], [1.44, 0.596, 22.281], [3.996, 0.432, 19.03], [0.3, 7.239, 18.435], [0.399, 3.52, 16.355], [7.888, 6.033, 19.619], [0.326, 9.346, 22.0], [8.1, 5.848, 21.812], [6.387, 10.081, 15.653], [9.251, 7.811, 19.538], [0.706, 8.898, 12.148], [1.435, 7.595, 22.277], [2.996, 5.818, 19.587], [2.816, 9.349, 19.68], [6.843, 7.635, 20.303], [2.809, 0.601, 23.756], [2.03, 2.134, 15.94], [0.002, 7.591, 23.81], [2.952, 2.122, 19.644], [5.245, 7.597, 23.814], [1.83, 2.34, 18.055], [7.058, 0.604, 20.248], [8.063, 0.597, 23.774], [5.811, 8.492, 14.651], [4.1, 2.346, 23.385], [3.827, 8.753, 14.549], [2.848, 5.843, 21.794], [9.484, 0.963, 12.308], [1.436, 4.094, 22.278], [2.854, 9.357, 21.796], [4.148, 6.079, 17.77], [5.58, 9.349, 22.004], [7.59, 2.366, 19.451], [6.719, 6.537, 18.072], [2.806, 4.098, 23.752], [9.357, 2.342, 23.395], [0.32, 5.843, 21.995], [1.608, 5.665, 18.18], [8.06, 7.597, 23.769], [6.69, 4.097, 22.294], [0.002, 4.093, 23.813], [9.113, 9.3, 14.964], [2.853, 2.344, 21.794], [3.536, 0.669, 16.238], [2.806, 7.598, 23.746], [0.922, 0.314, 16.275], [7.87, 9.322, 19.65], [2.48, 5.872, 9.882], [9.354, 5.842, 23.394], [1.726, 0.535, 20.194], [8.059, 4.096, 23.768], [8.109, 9.354, 21.813], [0.412, 3.867, 18.445], [0.006, 0.593, 23.816], [1.654, 7.484, 20.136], [6.695, 0.598, 22.298], [9.404, 2.666, 18.84], [5.579, 2.346, 22.005], [6.69, 7.597, 22.295], [1.142, 5.22, 12.234], [8.507, 4.885, 16.072], [3.373, 3.607, 16.152], [10.188, 7.392, 16.595], [0.138, 2.203, 12.854], [4.44, 4.397, 17.263], [8.856, 10.235, 18.146], [1.398, 1.866, 14.014], [10.18, 7.934, 14.947], [1.381, 8.45, 14.776], [2.512, 8.511, 12.929], [9.368, 3.485, 15.452], [1.785, 8.816, 17.988], [5.307, 7.6, 18.199], [9.763, 3.485, 13.743], [10.081, 5.971, 12.224], [10.227, 6.947, 10.774], [8.698, 5.002, 12.025], [1.696, 4.004, 20.132], [4.063, 3.86, 18.961], [5.434, 0.259, 17.283], [8.715, 1.912, 15.79], [7.01, 4.191, 20.075], [6.256, 9.207, 18.406], [6.495, 6.702, 15.269]]}, "structure_after_r2SCAN": {"cell_angstrom": [10.5, 10.5, 29.0], "elements": "O O O Si O Si O Si O O O Si Si O Si O Si O O Si O O O Si Si O O O Si Si O Si O Si O Si O Si O Si O O Si O Si O O O O Si O O O O O O O O O O Si O Si O Si O O O O O Si O Hf Hf O Hf O O O O O O Hf O Hf Hf O Hf O Hf O O O O O Hf Hf Hf O O Hf O Hf O O O O Hf Hf O O O Hf O O O Hf O O Hf O O O Hf O O O O O O Hf O Hf O O O Hf O O Hf O O Hf O O O O Ge Ge O O Ge O Zr Ge O Ge O Ge O O O O Zr O O O O", "tags": "111010011010001111101001000000111001010101100100101101010011110010001110222112122122121111221112111212121121212122121122212221212111212212121221111111111111111111111111", "positions_angstrom": [[5.538, 5.834, 9.685], [3.478, 4.213, 11.685], [4.678, 0.098, 9.72], [3.048, 6.274, 8.414], [6.396, 8.28, 9.999], [3.704, 4.766, 5.949], [3.866, 1.414, 7.46], [3.492, 0.177, 10.793], [9.642, 6.466, 13.701], [5.513, 8.206, 5.335], [7.253, 4.074, 14.095], [8.765, 9.824, 6.267], [5.03, 0.634, 8.276], [2.208, 0.648, 5.511], [2.66, 5.566, 11.438], [6.313, 8.304, 12.738], [5.651, 7.266, 8.972], [8.595, 8.485, 11.553], [8.482, 1.56, 9.818], [8.962, 6.721, 6.458], [5.156, 3.295, 9.924], [8.94, 5.704, 7.738], [10.147, 10.12, 5.423], [6.228, 4.503, 10.2], [7.987, 1.631, 8.254], [7.657, 6.452, 5.488], [0.04, 3.918, 8.895], [5.44, 9.821, 7.385], [5.764, 9.775, 5.778], [8.961, 4.293, 8.535], [3.68, 9.732, 12.052], [7.038, 8.858, 11.401], [0.51, 1.374, 8.994], [3.611, 1.467, 5.859], [2.461, 5.691, 5.346], [7.094, 4.791, 15.537], [8.666, 0.412, 7.457], [8.17, 1.165, 11.358], [1.766, 6.825, 7.593], [0.88, 10.306, 9.039], [6.324, 6.992, 7.532], [7.729, 4.358, 9.607], [3.683, 3.072, 10.573], [6.371, 1.542, 8.327], [6.106, 6.777, 5.926], [7.07, -0.019, 11.38], [8.414, 3.063, 7.605], [5.112, 5.533, 5.523], [2.17, 10.209, 9.997], [1.471, 6.856, 5.984], [6.502, 1.305, 17.907], [10.261, 9.329, 9.689], [4.819, 0.511, 5.183], [6.367, 4.707, 11.793], [8.879, 8.308, 6.863], [3.517, 1.68, 11.363], [3.632, 4.993, 7.57], [3.628, 3.132, 5.537], [3.447, 6.808, 12.077], [0.7, 2.778, 11.302], [10.082, 8.354, 10.962], [6.108, 3.819, 16.395], [1.202, 9.896, 5.929], [1.726, 8.403, 5.45], [7.579, 3.958, 12.539], [1.096, 9.805, 7.534], [4.09, 7.516, 8.613], [7.354, 10.024, 5.45], [7.506, 2.406, 12.132], [2.489, 3.077, 9.462], [0.905, 2.779, 9.681], [10.402, 6.494, 5.717], [4.248, 8.729, 23.322], [9.504, 8.724, 23.334], [5.394, -0.024, 23.756], [9.538, -0.198, 16.362], [9.807, 4.864, 18.778], [0.468, 1.724, 21.937], [4.506, 8.059, 16.872], [5.72, 5.228, 21.936], [5.39, 3.479, 23.751], [4.286, 7.115, 19.517], [4.244, 5.226, 23.321], [8.25, 1.724, 21.751], [2.674, 8.872, 16.136], [1.585, -0.024, 22.219], [4.114, -0.175, 18.976], [0.428, 6.654, 18.344], [0.518, 3.008, 16.34], [8.018, 5.426, 19.544], [0.471, 8.726, 21.938], [8.246, 5.228, 21.75], [6.457, 9.628, 15.6], [9.37, 7.226, 19.434], [0.746, 8.598, 12.061], [1.58, 6.975, 22.215], [3.127, 5.245, 19.518], [2.93, 8.753, 19.621], [6.977, 7.022, 20.238], [2.954, -0.019, 23.694], [2.152, 1.633, 15.86], [0.147, 6.97, 23.749], [3.075, 1.532, 19.573], [5.39, 6.976, 23.752], [1.967, 1.769, 17.988], [7.165, -0.012, 20.192], [8.208, -0.024, 23.712], [5.848, 8.07, 14.614], [4.245, 1.726, 23.323], [3.879, 8.42, 14.472], [2.993, 5.222, 21.732], [9.561, 0.813, 12.182], [1.582, 3.474, 22.216], [2.999, 8.737, 21.734], [4.272, 5.5, 17.716], [5.725, 8.729, 21.942], [7.741, 1.745, 19.406], [6.832, 5.928, 18.014], [2.951, 3.477, 23.69], [9.502, 1.722, 23.333], [0.465, 5.223, 21.933], [1.748, 5.083, 18.122], [8.205, 6.977, 23.707], [6.836, 3.477, 22.233], [0.147, 3.473, 23.751], [9.214, 8.92, 15.023], [2.998, 1.724, 21.733], [3.64, 0.159, 16.22], [2.951, 6.978, 23.684], [1.033, -0.168, 16.222], [7.985, 8.722, 19.573], [2.469, 5.823, 9.858], [9.5, 5.222, 23.332], [1.854, -0.061, 20.134], [8.204, 3.475, 23.707], [8.254, 8.734, 21.751], [0.55, 3.286, 18.408], [0.152, -0.027, 23.754], [1.78, 6.884, 20.072], [6.84, -0.023, 22.236], [9.547, 2.07, 18.772], [5.724, 1.726, 21.943], [6.835, 6.977, 22.234], [1.29, 5.396, 12.31], [8.61, 4.452, 16.129], [3.487, 3.084, 16.09], [10.317, 6.854, 16.51], [0.235, 1.991, 12.796], [4.586, 3.828, 17.195], [8.946, 9.745, 18.128], [1.465, 1.462, 13.928], [10.245, 7.533, 14.913], [1.446, 8.015, 14.69], [2.574, 8.345, 12.842], [9.471, 3.081, 15.449], [1.908, 8.242, 17.924], [5.423, 7.024, 18.084], [9.927, 3.225, 13.778], [10.116, 5.809, 12.139], [10.132, 6.745, 10.652], [8.939, 4.59, 11.926], [1.844, 3.393, 20.078], [4.21, 3.256, 18.88], [5.537, -0.274, 17.249], [8.806, 1.504, 15.729], [7.17, 3.571, 20.018], [6.38, 8.611, 18.315], [6.58, 6.317, 15.311]]}, "run_times": ["melt and quench of 2 cells with the learned potential PET-MAD, 64 runs (168 atoms): 2,061 to 5,232 s each on 4 vCPUs (AMD EPYC, Intel Xeon).", "r²SCAN relaxation, 128 runs (168 atoms): 105 to 713 s each on 16 vCPUs (AMD EPYC, Intel Xeon).", "HSE06 single point, 3 runs (168 atoms): 410 to 518 s each on 16 vCPUs (AMD EPYC)."]}